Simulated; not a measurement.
{"formula": "Mg4VN4", "space_group": "P-1", "property": "electric field gradients and quadrupole couplings", "method": {"name": "r²SCAN", "program": "dft", "known_error": "In our tests on 74 crystals, none a known magnet or with a U, 83 quadrupole couplings lay typically 10% from the measured ones, but small ones can be far off, and in four salts with nearly degenerate d orbitals Fe's Mössbauer splittings were mostly 1.6 to 3 times too large."}, "notes": ["The gradients are for atoms at rest. Vzz is the tensor's principal value of largest size. A coupling is the size of eQVzz/h, for the isotope's tabulated quadrupole moment Q (Stone, IAEA, INDC(NDS)-0833, 2021). A site's number counts its element's sites in the structure's order.", "The gradients are those of the magnetic state, whose order, uneven filling of the orbitals or slight distortion can give a site a gradient or an asymmetry that the structure's symmetry forbids. Where it makes a site's atoms differ, the largest is given. An NQR line leaves out the hyperfine field of that order, which would split it.", "The remaining notes are on the crystal's structure and ground state.", "r²SCAN can choose the wrong magnetic order, or give one to a crystal that really has none."], "caution": "Some of these results are doubtful; see the notes after them.", "values": {"sites": {"Mg1": {"Vzz_1e21_V_per_m2": -1.62, "asymmetry": 0.31, "isotope": "25Mg", "quadrupole_coupling_size_MHz": 7.81, "highest_NQR_line_MHz": 2.3}, "Mg2": {"Vzz_1e21_V_per_m2": 1.02, "asymmetry": 0.94, "isotope": "25Mg", "quadrupole_coupling_size_MHz": 4.91, "highest_NQR_line_MHz": 1.31}, "Mg3": {"Vzz_1e21_V_per_m2": 1.05, "asymmetry": 0.08, "isotope": "25Mg", "quadrupole_coupling_size_MHz": 5.03, "highest_NQR_line_MHz": 1.51}, "Mg4": {"Vzz_1e21_V_per_m2": -1.75, "asymmetry": 0.55, "isotope": "25Mg", "quadrupole_coupling_size_MHz": 8.44, "highest_NQR_line_MHz": 2.4}, "V": {"Vzz_1e21_V_per_m2": -4.19, "asymmetry": 0.39, "Vzz_axis": "towards a neighbouring N", "isotope": "51V", "quadrupole_coupling_size_MHz": 5.27, "highest_NQR_line_MHz": 1.11}, "N1": {"Vzz_1e21_V_per_m2": 1.28, "asymmetry": 0.87, "isotope": "14N", "quadrupole_coupling_size_MHz": 0.634, "highest_NQR_line_MHz": 0.613}, "N2": {"Vzz_1e21_V_per_m2": 1.3, "asymmetry": 0.34, "isotope": "14N", "quadrupole_coupling_size_MHz": 0.642, "highest_NQR_line_MHz": 0.536}, "N3": {"Vzz_1e21_V_per_m2": -1.38, "asymmetry": 0.05, "isotope": "14N", "quadrupole_coupling_size_MHz": 0.683, "highest_NQR_line_MHz": 0.521}, "N4": {"Vzz_1e21_V_per_m2": -1.48, "asymmetry": 0.34, "isotope": "14N", "quadrupole_coupling_size_MHz": 0.733, "highest_NQR_line_MHz": 0.612}}}, "structure": {"cell": {"a": 5.351, "b": 5.346, "c": 8.178, "alpha": 71.42, "beta": 84.12, "gamma": 69.5}, "sites": [["Mg", "2i", 0.2276, 0.3312, 0.2952], ["Mg", "2i", 0.245, 0.5494, 0.9189], ["Mg", "2i", 0.2473, 0.9603, 0.0938], ["Mg", "2i", 0.2564, 0.7426, 0.5023], ["V", "2i", 0.2284, 0.1108, 0.7343], ["N", "2i", 0.0119, 0.3031, 0.88], ["N", "2i", 0.0143, 0.92, 0.6959], ["N", "2i", 0.3314, 0.3123, 0.5361], ["N", "2i", 0.4907, 0.819, 0.8794]], "relaxed_in": "r²SCAN", "starting_structure": "a calculated one from the Materials Project"}, "ground_state": {"method": "r²SCAN", "program": "dft", "energy_above_hull_meV_per_atom": 53, "magnetic_order": "antiferromagnetic"}, "notes_on_the_results": {"notes": ["By Löwdin's projections, V's d orbitals hold 3.59 electrons, and dxy + dx²−y² − (dxz + dyz)/2 − dz² is +0.02, with z along the axis of Vzz. These counts move charge from anions to cations, so they compare only between sites with like neighbours, and to about 0.03 electron. A positive imbalance makes Vzz more positive, but uneven p orbitals, which aren't counted, often outweigh it.", "Where the asymmetry is near 1, Vzz's sign and axis say little.", "The remaining notes are on the crystal's structure and ground state.", "In r²SCAN, a gap as narrow as this crystal's is often half the real one, or less."]}, "run_times": {"this_property": ["r²SCAN single point with electric field gradients (36 atoms, 96 k-points, spin-polarised): 2.1 min on 16 vCPUs (AMD EPYC).", "r²SCAN single point (36 atoms, 96 k-points, spin-polarised): 3.2 min on 16 vCPUs (AMD EPYC).", "Together these used 86 vCPU-minutes."]}}